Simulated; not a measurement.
{"formula": "Gd2YMg3AgAu2", "space_group": "Amm2", "property": "Mössbauer parameters", "of": {"nucleus": "197Au"}, "method": {"name": "r²SCAN", "program": "dft", "known_error": "Those of linear gold(I) were 11 to 38% too small, and those of square-planar gold(III) up to 1.9 mm/s off, most of all where the measured one is near zero. These runs use the DFT code's usual PAW data, as the ground state did."}, "notes": ["The hyperfine field rests on the calculated magnetic order, leaves out its orbital and dipolar parts, which can be as large, and isn't given as a value. It has hardly been tested at this nucleus, and may be several times off.", "Spin–orbit coupling is left out, which can move the gradients at and beside Gd and Au. In our tests it moved some heavy elements' by next to nothing, and Bi's in Bi₂Se₃ by over half.", "The gradients are those of the magnetic state, whose order, uneven filling of the orbitals or slight distortion can give a site a gradient or an asymmetry that the structure's symmetry forbids.", "The line was fitted to shifts from −1.47 to +2.45 mm/s, so one outside that range may be further off.", "The remaining notes are on the crystal's structure and ground state.", "r²SCAN can choose the wrong magnetic order in a metal."], "values": {"sites": {"Au": {"isomer_shift_mm_per_s": null, "quadrupole_splitting_mm_per_s": 2.16, "Vzz_1e21_V_per_m2": 20.3, "asymmetry": 0.07, "Vzz_axis": "along a", "contact_hyperfine_field_T": null}}}, "structure": {"cell": {"a": 4.074, "b": 13.284, "c": 7.709}, "sites": [["Gd", "4d", 0, 0.2082, 0], ["Y", "2a", 0, 0, 0.3765], ["Mg", "2b", 0.5, 0, 0.04], ["Mg", "4e", 0.5, 0.1228, 0.6678], ["Ag", "2a", 0, 0, 0.7923], ["Au", "4e", 0.5, 0.1659, 0.293]], "relaxed_in": "r²SCAN", "starting_structure": "a calculated one from the Open Quantum Materials Database"}, "ground_state": {"method": "r²SCAN", "program": "dft", "energy_above_hull_meV_per_atom": 0, "magnetic_order": "antiferromagnetic"}, "notes_on_the_results": {"notes": ["The parameters are for atoms at rest. Velocities are for the γ ray of 77.3 keV. The splitting has the sign of eQVzz, for the ground level's tabulated quadrupole moment Q of +547 mb (Stone, IAEA, INDC(NDS)-0833, 2021).", "At Au the isomer shift comes out as +6.51 mm/s.", "At Au the calculation gives a contact hyperfine field of zero.", "By Löwdin's projections in the DFT code, Au's d orbitals hold 9.61 electrons, and dxy + dx²−y² − (dxz + dyz)/2 − dz² is +0.02, with z along the axis of Vzz. These counts move charge from anions to cations, so they compare only between sites with like neighbours, and to about 0.03 electron. A positive imbalance makes Vzz more positive, but uneven p orbitals, which aren't counted, often outweigh it.", "The isomer shift is against a source in Pt, from the density at the nucleus by a straight line that is fitted to the measured shifts of 12 sites. It misses those by nearly a fifth of their range, so the shift isn't given as a value."]}, "run_times": {"this_property": ["r²SCAN single point with electric field gradients (18 atoms, 480 k-points, spin-polarised): 8.7 min on 16 vCPUs (Intel Xeon).", "r²SCAN single point with electric field gradients on a coarser k-mesh as a check (18 atoms, 240 k-points, spin-polarised): 3.8 min on 16 vCPUs (Intel Xeon).", "r²SCAN single point (18 atoms, 240 k-points, spin-polarised): 4.0 min on 16 vCPUs (Intel Xeon).", "Together these used 4.4 vCPU-hours."]}}